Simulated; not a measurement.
{"step": "SiHOC(CH3)(CHC(CH3)(O))* → SiOC(CH3)(CHC(CH3)(O))* + H*", "face": "NiSi(010)", "about": "Part of a network of reactions for the thermal atomic layer deposition of NiSi on itself. The slab was cut from the crystal at rev-vdW-DF2's lattice (a = 5.156, b = 3.364, c = 5.600 Å), and is 6.7 Å thick, with its lowest 40% of atoms held and Ni and Si outermost. In rev-vdW-DF2 its surface energy is 16% above that of the lowest face that was tried, (111), at chemical potentials midway between those of the film's equilibria with its two neighbouring solids. In rev-vdW-DF2's tests of this slab with Cl, CO and an adatom, a finer k-mesh than the energies' moved an energy of adsorption by up to 0.01 eV (0.9%), a wider cell (where the site was the same) by 0.05 eV (3.9%), and more held layers by 0.03 eV (2.3%), where the percentages are of those energies' mean size. Large adsorbates in the wide cell also shift the top atoms sideways, by up to 0.5 Å, which those tests don't cover. ", "method": "Plane-wave PAW DFT in our DFT code. rev-vdW-DF2 made the structures and vibrations, from starts that learned potentials proposed, and r²SCAN+rVV10, optB88-vdW and RPBE are single points on those structures. optB88-vdW is close kin to rev-vdW-DF2, so their agreement shows little, and RPBE has no dispersion, so it binds large fragments too weakly. A star marks what is adsorbed. Each fragment is alone in its cell on a clean face, where a film that grows is crowded and rough. Energies are electronic, with no zero-point energy unless they say so. The slab is Ni40Si40, with its lowest 32 atoms held, in a cell of 1.16 nm² by 25 Å, with a dipole correction. Its k-mesh is 2×2 shifted for structures and 3×3 shifted for energies, which are extrapolated from a Gaussian smearing of 0.2 eV. Each energy had a search for lower electronic states. rev-vdW-DF2's also tested for a magnet, and the other methods have spin only where it found one. Wavenumbers are with the slab held still, so by the reduced mass the stretch of a bond to one of its atoms is too low, by up to about half where that atom is much the lighter. Reactants and products are each at their lowest found, and apart, from runs that aren't among those timed here. Atoms count as bonded within 1.22 times the sum of their covalent radii plus 0.1 Å, and hollows of different stacking aren't told apart.", "search": "The learned potential PET-MAD began 18 scans and 40 guesses with the bonds half made, and refined the lowest, which it also tried at 24 other places. Another learned potential climbed from 32 copies of the lowest tops. DFT tried 3 of the lowest paths, and a lower one may exist. Moves between sites and conformers are taken to be faster than the step. One calculator jumped between all these structures, which is the likely cause of any warning on its trajectory's energy.", "known_errors": ["Against 15 barriers of small molecules on Ru, Rh, Ir and NiAl, derived from measurements (three are those of functionals that match molecular beams, one of them RPBE), the mean absolute error was 0.41 eV (46% of the mean size) in rev-vdW-DF2, 0.50 (55%) in r²SCAN+rVV10, 0.35 (39%) in optB88-vdW and 0.16 (18%) in RPBE. On average rev-vdW-DF2 put the 7 from the gas 0.56 eV (77%) too low, the 5 splittings on the surface 0.29 eV (31%) too low and the 3 recombinations 0.28 eV (22%) too high. In rev-vdW-DF2, 29 differences between them of over 0.2 eV (0.87 on average) were 58% off, and 86% had the right sign. So rev-vdW-DF2 missed our pass mark (0.2 eV and 25%, with differences under 50% off and 85% right in sign). RPBE met it. Trends between faces are barely tested. No measured case had a halogen, a precursor or a large ligand, or was on Mo or a silicide.", "A random 162 steps were searched again on PET-MAD alone, about three times as hard and from another seed. In rev-vdW-DF2 its top was over 0.1 eV lower (about 14% of a typical barrier) in 24, and that much higher in 11. Only 10 of the lower ones were converged saddles that lead to the products, and those were at most 0.5 eV lower.", "As a test of the program alone, VASP made r²SCAN+rVV10 single points on the same structures for 1099 steps of smaller fragments without spin. Its barriers differed from our DFT code's by a mean 0.004 eV (0.6% of their mean size), and by at most 0.03."], "outcome": "The top is a saddle that was converged on DFT's forces, with a negative curvature along its mode. DFT relaxations from its two sides gave the structures before and after it. Those could stop at 0.05 eV/Å, so either may be a shelf and no true minimum.", "top_above_the_reactants_eV": {"rev-vdW-DF2": 0.38, "r²SCAN+rVV10": 0.51, "optB88-vdW": 0.44, "RPBE": 0.23, "range": "0.28 eV, 72% of their mean size (0.13 eV without RPBE)"}, "reaction_energy_eV": {"rev-vdW-DF2": -0.24, "r²SCAN+rVV10": -0.28, "optB88-vdW": -0.22, "RPBE": -0.41, "range": "0.19 eV, 66% of their mean size (0.06 eV without RPBE)", "signs": "agree"}, "rates": {"about": "By transition-state theory, at kT/h over the highest in free energy of the top and the two sides, with no tunnelling, diffusion or count of equivalent paths. Where two fragments meet, a constant is per site, and is to be multiplied by both coverages. The adsorbate's atoms vibrate harmonically on a rigid slab, with imaginary modes and those under 50 cm⁻¹ raised to that, which understates the entropy of what is loosely bound.", "°C": [200, 300, 400], "forward": {"rev-vdW-DF2_zero_point_change_to_the_top_eV": -0.06, "rev-vdW-DF2_prefactor_over_the_top_at_300_°C_per_s": "1.4e+13", "log10_rate_constant_per_s": {"rev-vdW-DF2": [9.6, 10.3, 10.8], "r²SCAN+rVV10": [8.3, 9.2, 9.8], "optB88-vdW": [9.0, 9.8, 10.3], "RPBE": [11.3, 11.7, 11.9], "range": [3.0, 2.5, 2.1], "range_without_RPBE": [1.3, 1.1, 1.0]}}, "backward": {"rev-vdW-DF2_zero_point_change_to_the_top_eV": -0.06, "rev-vdW-DF2_prefactor_over_the_top_at_300_°C_per_s": "8.1e+12", "log10_rate_constant_per_s": {"rev-vdW-DF2": [6.8, 7.9, 8.7], "r²SCAN+rVV10": [5.0, 6.5, 7.5], "optB88-vdW": [6.4, 7.6, 8.4], "RPBE": [6.7, 7.8, 8.6], "range": [1.8, 1.4, 1.2], "range_without_RPBE": [1.8, 1.4, 1.2]}}}, "in_rev-vdW-DF2": {"apart": {"SiHOC(CH3)(CHC(CH3)(O))*": "C to 1 Si; O to 1 Si (×2); Si to 2 Ni and 1 Si", "SiOC(CH3)(CHC(CH3)(O))*": "C to 1 Si; O to 1 Si; Si to 2 Ni and 2 Si", "H*": "H to 1 Si"}, "along_the_path": {"before": {"eV_against_the_top_on_the_structures_mesh": -0.16, "parting_Si15–H16_Å": 1.72, "bonded": "C to 1 Si; O to 1 Si; Si to 2 Ni and 2 Si; H to 1 Ni"}, "top": {"eV_against_the_top_on_the_structures_mesh": 0.0, "parting_Si15–H16_Å": 2.48, "bonded": "C to 1 Si; O to 1 Si; Si to 2 Ni and 2 Si; H to 1 Ni"}, "after": {"eV_against_the_top_on_the_structures_mesh": -0.23, "parting_Si15–H16_Å": 3.31, "bonded": "C to 1 Si; O to 1 Si; Si to 2 Ni and 2 Si; H to 2 Ni"}}, "at_the_top": {"bonds_to_the_slab_Å": {"C5–Si(s)": [2.02], "O6–Si(s)": [1.67], "Si15–Ni(s)": [2.2, 2.53], "Si15–Si(s)": [2.38, 2.56], "H16–Ni(s)": [1.5]}, "own_bonds_Å": {"C1–C5": 1.53, "C5–O6": 1.44, "C5–C7": 1.5, "C7–C9": 1.35, "C9–C10": 1.49, "C9–O14": 1.39, "O14–Si15": 1.69}, "bader_charge_e": -1.19, "bader_charges_e": {"C1": 0.02, "C5": -0.03, "O6": -1.33, "C7": -0.04, "C9": 0.45, "C10": 0.04, "O14": -1.34, "Si15": 1.04}, "work_function_eV": {"clean": 5.01, "with_it": 4.54}, "d_band_centre_of_the_bonded_atoms_when_clean_eV": -1.77, "largest_move_of_a_slab_atom_Å": 0.25, "wavenumbers_cm-1": "380i 56 98 118 161 175 194 214 230 234 258 273 332 349 360 362 429 458 552 592 650 735 775 855 889 939 997 1019 1021 1044 1144 1148 1260 1341 1362 1388 1414 1420 1427 1602 1809 2818 2929 2957 2982 3036 3040 3079", "structure_Å": "C1 0.00 0.00 2.68; H2 0.65 0.68 2.09; H3 -0.33 0.56 3.57; H4 0.59 -0.87 3.00; C5 -1.23 -0.42 1.86; O6 -1.94 0.80 1.56; C7 -2.13 -1.34 2.63; H8 -3.12 -0.94 2.87; C9 -1.79 -2.55 3.11; C10 -2.65 -3.43 3.95; H11 -2.84 -4.38 3.43; H12 -3.61 -2.94 4.17; H13 -2.14 -3.66 4.90; O14 -0.54 -3.11 2.83; Si15 -0.29 -3.48 1.20; H16 1.23 -5.40 1.51; Si(s) -0.52 -1.16 0.13; Si(s) -2.50 1.26 0.06; Si(s) -2.35 -3.76 0.06; Ni(s) 1.03 -4.87 0.12; Ni(s) 1.57 -2.27 -0.03"}}, "run_times": ["a search for a fragment's poses with the learned potential PET-MAD (96 atoms): 1,185 s on 16 vCPUs (Intel Xeon).", "a search for a step's saddles with the learned potential PET-MAD (96 atoms): 1,061 s on 16 vCPUs (AMD EPYC).", "rev-vdW-DF2 search for a saddle and its ends in our DFT code, with the learned potential PET-MAD choosing the steps (96 atoms): 1,932 s on 16 vCPUs (Intel Xeon).", "rev-vdW-DF2 relaxation of a slab in our DFT code (80 atoms): 40 s on 16 vCPUs (Intel Xeon).", "rev-vdW-DF2 single point on a slab in our DFT code, with a search for lower electronic states, 3 runs (80 to 96 atoms): 38 to 579 s each on 16 vCPUs (AMD EPYC, Intel Xeon).", "r²SCAN+rVV10 single point on a slab in our DFT code, with a search for lower electronic states, 2 runs (80 to 96 atoms): 200 to 477 s each on 16 vCPUs (AMD EPYC, Intel Xeon).", "optB88-vdW single point on a slab in our DFT code, with a search for lower electronic states, 2 runs (80 to 96 atoms): 35 to 111 s each on 16 vCPUs (AMD EPYC).", "RPBE single point on a slab in our DFT code, with a search for lower electronic states, 2 runs (80 to 96 atoms): 28 to 74 s each on 16 vCPUs (AMD EPYC, Intel Xeon).", "searches for saddles and their ends with a learned potential, and not DFT (96 atoms): 20 s on one shared H100.", "rev-vdW-DF2 force constants of an adsorbate by finite differences in our DFT code, 3 runs (96 atoms): 459 to 813 s each on 16 vCPUs (AMD EPYC)."]}